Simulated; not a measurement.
{"formula": "In3SbSe2", "space_group": "I4/mmm", "property": "orbital make-up of the electronic states", "method": {"name": "r²SCAN+rVV10, with Löwdin's projections of the states", "program": "our DFT code", "known_error": "In our tests on 61 crystals, our DFT code and VASP agreed within 0.05 eV on a centre and 1 point on a share nine times in ten, but another choice of orbitals often changes a share by 10 to 60% of itself, and typically moves a centre by 0.1 eV, or by 0.3 for an early metal's d and 0.7 for a metal's p."}, "notes": ["Our DFT code projects the states on free atoms' orbitals, made orthogonal by Löwdin's method, and our own script averages over energy, so counts and shares are approximate.", "A shell's centre is the mean energy of the middle 80% of its filled states, over all its element's atoms, and its marks are the means around their 10% and 90% points. Its count includes its share of the bonds, so a formally empty shell has one too.", "Energies are from the Fermi level, and states are counted down to −17 eV. A shell may have gaps between its marks, so its centre is a mean and needn't be a level. Weight in a distant band can pull a mark far out, and the centre too.", "Densities of states are of both spins, and are converged to about 5%, except beside narrow peaks and in dips. Those at the Fermi level are averaged over about 0.1 eV, so beside a steep edge they take in its tail.", "The rest of the states lies in shells that aren't named, such as most elements' outer s, or in no orbital, as between the atoms.", "These states are calculated without spin–orbit coupling, which would split In 5p, Sb 5p and Se 4p."], "structure": {"cell": {"a": 4.192, "c": 17.539}, "sites": [["In", "2a", 0, 0, 0], ["In", "4e", 0, 0, 0.3307], ["Sb", "2b", 0, 0, 0.5], ["Se", "4e", 0, 0, 0.1721]], "relaxed_in": "r²SCAN+rVV10", "starting_structure": "a calculated one from the Alexandria database"}, "values": {"filled_shells": {"In 5s": {"electrons_per_atom": 1.3, "centre_eV": -4.99, "lower_mark_eV": -8.8, "upper_mark_eV": -0.8}, "In 5p": {"electrons_per_atom": 1.5, "centre_eV": null, "lower_mark_eV": null, "upper_mark_eV": -1.3}, "Sb 5s": {"electrons_per_atom": 1.5, "centre_eV": -9.41, "lower_mark_eV": -10.8, "upper_mark_eV": -4.3}, "Sb 5p": {"electrons_per_atom": 3.4, "centre_eV": -3.1, "lower_mark_eV": -6.4, "upper_mark_eV": -0.9}, "Se 4p": {"electrons_per_atom": 4.5, "centre_eV": -3.64, "lower_mark_eV": -6.3, "upper_mark_eV": -1.7}}, "states_at_the_fermi_level_per_eV_per_atom": 0.3, "mean_states_per_eV_per_atom_in_ranges_from_the_fermi_level": {"−1.5 to 0 eV": 0.29, "−0.3 to 0 eV": 0.28, "0 to 0.3 eV": 0.31, "0 to 1.5 eV": 0.35}, "shares_at_the_fermi_level_percent": {"In 5s": 37, "Se 4p": 23, "In 5p": 21, "Sb 5p": 13, "Sb 5s": 2, "the rest": 4}, "states_at_the_fermi_level_per_eV_per_atom_of_its_element": {"In 5s": 0.22, "In 5p": 0.13, "Sb 5s": 0.028, "Sb 5p": 0.24, "Se 4p": 0.21}}, "ground_state": {"method": "r²SCAN+rVV10", "program": "our DFT code", "energy_above_hull_meV_per_atom": 64, "magnetic_order": "none"}, "notes_on_the_results": {"notes": ["Part of In 5p lies far down, among the s bands, which pull its lower mark down to −13.3 eV, and can pull its centre too, which comes out at −5.28 eV, so neither is given as a value.", "Within 1.5 eV of the Fermi level the density of states, per eV and atom and averaged over about 0.1 eV, is highest (0.49) at the lower end of that range. Within 1.5 eV of the Fermi level it is lowest (0.26) at −0.55 eV."]}, "run_times": {"this_property": ["Our DFT code, r²SCAN+rVV10 single point with density of states (6 atoms, 9×9×9 k-mesh, 16×16×16 k-mesh for the density of states): 21 s on 16 vCPUs (AMD EPYC)."]}}